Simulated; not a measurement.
{"formula": "Ca4Zn3Ge", "space_group": "R-3m", "property": "relaxed structure and formation energy", "method": {"name": "r²SCAN", "program": "dft", "known_error": "On alloys and other crystals with few anions or none in our tests, it missed measured formation enthalpies by 0.05 eV per atom and volumes by 1.5% on average. Its competing phases and elements may have used any of our builds. Put on one zero, their energies agreed within 0.13 meV per atom in nine of ten, but about one magnetic run in fifty ended in another state."}, "notes": ["A learned potential took the relaxation's first steps, and DFT finished it. No distortion of lower symmetry was looked for, except any that an order of spins or orbitals brings, so the crystal may be unstable against one.", "The hull is built from a list of measured and predicted phases of these elements, in the same method. Most of those were relaxed by a learned potential and then loosely by DFT, which in a few left the potential's cell as it was.", "The states at the Fermi level are averaged over about 0.1 eV.", "A label such as Ca1 counts that element's sites, in the structure's order.", "The formation energy is relative to fcc Ca, hcp Zn and diamond Ge.", "Our list of phases has no other structure of this formula, so none was compared."], "values": {"formation_energy_eV_per_atom": -0.354, "energy_above_hull_meV_per_atom": 99, "cohesive_energy_eV_per_atom": 2.43, "band_gap_eV": 0.0, "states_at_fermi_level_per_eV_per_atom": 0.65, "unenhanced_sommerfeld_coefficient_mJ_per_K2_per_mol_of_atoms": 1.53, "density_g_per_cm3": 3.7, "volume_Å3_per_atom": 24.08, "magnetic_order": "none", "dimensions_of_bonding": 3, "is_polar": false, "nearest_neighbours_Å": {"Ca–Zn": 3.07, "Ca–Ge": 3.1}, "neighbours": {"Ca1": "3 Ge at 3.13 Å, 5 Zn (1 at 3.22, 3 at 3.23 and 1 at 3.27 Å) and 6 Ca (3 at 3.57 and 3 at 3.63 Å)", "Ca2": "7 Zn (1 at 3.07, 3 at 3.08 and 3 at 3.17 Å), 1 Ge at 3.10 Å and 6 Ca (3 at 3.63 and 3 at 3.72 Å)", "Zn1": "8 Ca (6 at 3.17 and 2 at 3.22 Å)", "Zn2": "8 Ca at 3.07 to 3.27 Å", "Ge": "8 Ca (2 at 3.10 and 6 at 3.13 Å) [cube]"}, "shortest_distances_of_other_pairs_Å": {"Zn–Zn": 3.55, "Zn–Ge": 3.74}, "lowest_mixture_of_other_formulas": [{"formula": "CaZn2", "space_group": "Imma", "share_of_atoms": 0.375, "formation_energy_eV_per_atom": -0.318, "structure_is_from": "the Materials Project"}, {"formula": "Ca2Ge", "space_group": "Pnma", "share_of_atoms": 0.375, "formation_energy_eV_per_atom": -0.723, "structure_is_from": "the Materials Project"}, {"formula": "CaZn", "space_group": "Pnma", "share_of_atoms": 0.25, "formation_energy_eV_per_atom": -0.252, "structure_is_by_analogy": true}], "energy_above_that_mixture_meV_per_atom": 99}, "structure": {"cell": {"a": 5.131, "c": 25.344}, "sites": [["Ca", "6c", 0, 0, 0.1272], ["Ca", "6c", 0, 0, 0.3776], ["Zn", "3a", 0, 0, 0], ["Zn", "6c", 0, 0, 0.2564], ["Ge", "3b", 0, 0, 0.5]], "relaxed_in": "r²SCAN", "before_relaxation": {"source": "a calculated one from the Alexandria database", "space_group": "R-3m", "cell": {"a": 5.167, "c": 25.506}, "sites": [["Ca", "6c", 0, 0, 0.1271], ["Ca", "6c", 0, 0, 0.3773], ["Zn", "3a", 0, 0, 0], ["Zn", "6c", 0, 0, 0.2553], ["Ge", "3b", 0, 0, 0.5]]}}, "notes_on_the_results": {"notes": ["No lower state came from starting with parallel spins."]}, "run_times": {"relaxation_and_ground_state": ["The learned potential PET-MAD, first guess at the structure, which DFT may not use (8 atoms): 13 s on 4 vCPUs (AMD EPYC).", "r²SCAN single point, 5 runs (8 atoms): from 7 s (196 k-points, light settings) to 15 s (196 k-points, spin-polarised, light settings) on 4 vCPUs, summing to 63 s.", "r²SCAN relaxation (8 atoms, 242 k-points, 4 steps): 7 s on 16 vCPUs (AMD EPYC).", "r²SCAN single point with band energies (8 atoms, 256 k-points, bands at 150 k-points): 11 s on 16 vCPUs (AMD EPYC).", "Together these used 9.9 vCPU-minutes."]}}